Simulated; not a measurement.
{"formula": "Ag2In2SiSe6", "space_group": "Cc", "property": "dielectric response", "method": {"name": "r²SCAN perturbation theory for the field, and r²SCAN+rVV10 finite displacements for the vibrations, at 0 K", "program": "dft", "known_error": "In our tests against measurements, in r²SCAN, electronic permittivities over 5, in transition metals' compounds, were typically 16% too high (12 crystals), and static ones under 20 in those compounds were 13% off (10, mostly measured at room temperature)."}, "notes": ["In our tests on crystals that have gaps under 1.5 eV and no Pb or Bi, the electronic permittivity was up to 40% off.", "The indices and the reflectance, at normal incidence, hold well below the gap and above the vibrations, and the polarisability is by Clausius and Mossotti's relation. A single permittivity is a mean over directions, and the single index and the reflectance follow from the mean electronic permittivity. The principal indices are listed lowest first, and the birefringence is their spread.", "Tensors have x along a and y in the plane of a and b, and a Born tensor is that of the atom at its site's listed position, with a row for each direction of the field. An element's sites are numbered in the structure's order.", "The listed frequencies are harmonic, at Γ and transverse, with each degenerate set given once. Stability away from Γ wasn't calculated.", "The static permittivity is for a cell that keeps its shape, so it leaves out any part from a piezoelectric strain.", "The remaining notes are on the crystal's structure and ground state.", "r²SCAN+rVV10 puts Cu's and Ag's filled d levels too high, so such a compound's gap is typically 0.6 to 1.1 eV too narrow, and can close."], "caution": "Some of these results are doubtful; see the notes after them.", "structure": {"cell": {"a": 12.702, "b": 7.45, "c": 12.642, "beta": 109.45}, "sites": [["Ag", "4a", 0, 0.0918, 0], ["Ag", "4a", 0.2013, 0.2931, 0.6633], ["In", "4a", 0.0198, 0.4047, 0.3087], ["In", "4a", 0.3376, 0.0598, 0.0079], ["Si", "4a", 0.2723, 0.2356, 0.25], ["Se", "4a", 0.0107, 0.2617, 0.494], ["Se", "4a", 0.1962, 0.0058, 0.8043], ["Se", "4a", 0.1976, 0.2674, 0.0619], ["Se", "4a", 0.2285, 0.4796, 0.335], ["Se", "4a", 0.392, 0.2391, 0.6214], ["Se", "4a", 0.4598, 0.2466, 0.2946]], "relaxed_in": "r²SCAN+rVV10", "starting_structure": "a calculated one from the Materials Project"}, "values": {"static_permittivity": 11.1, "electronic_permittivity": 7.28, "ionic_permittivity": 3.81, "refractive_index": 2.7, "principal_refractive_indices": [2.635, 2.718, 2.742], "birefringence": 0.107, "reflectance_below_the_gap": 0.211, "electronic_polarisability_Å3_per_formula_unit": 45.6, "static_permittivity_tensor": [[11.8, 0, -0.3], [0, 9.92, 0], [-0.3, 0, 11.6]], "electronic_permittivity_tensor": [[7.43, 0, -0.06], [0, 6.94, 0], [-0.06, 0, 7.47]], "born_charges_e": [{"site": "Ag1", "mean": 1.23, "tensor": [[1.19, -0.04, 0.01], [-0.13, 1.36, -0.01], [0.01, 0.02, 1.15]]}, {"site": "Ag2", "mean": 1.22, "tensor": [[1.22, -0.15, 0.08], [-0.16, 1.22, 0.03], [0.11, -0.15, 1.21]]}, {"site": "In1", "mean": 2.83, "tensor": [[3.05, -0.29, -0.07], [-0.32, 2.35, -0.34], [-0.19, 0.01, 3.07]]}, {"site": "In2", "mean": 2.83, "tensor": [[2.88, -0.04, -0.25], [0.21, 2.42, -0.05], [-0.27, -0.14, 3.17]]}, {"site": "Si", "mean": 2.63, "tensor": [[2.61, -0.6, -0.49], [-0.24, 2.54, 0.14], [0.03, -0.65, 2.74]]}, {"site": "Se1", "mean": -1.73, "tensor": [[-1.96, 0.28, 0.39], [0.29, -1.42, 0.23], [0.34, 0.13, -1.81]]}, {"site": "Se2", "mean": -1.81, "tensor": [[-1.32, 0, 0.07], [0.15, -2.02, -0.4], [-0.07, -0.54, -2.08]]}, {"site": "Se3", "mean": -1.8, "tensor": [[-1.75, 0.36, 0.28], [0.32, -1.12, -0.13], [0.22, -0.13, -2.52]]}, {"site": "Se4", "mean": -1.76, "tensor": [[-2.2, 0.47, 0.38], [0.46, -1.95, -0.09], [0.26, -0.07, -1.14]]}, {"site": "Se5", "mean": -1.78, "tensor": [[-1.5, -0.08, -0.06], [-0.07, -1.63, -0.22], [-0.15, -0.09, -2.21]]}, {"site": "Se6", "mean": -1.86, "tensor": [[-2.23, 0.65, -0.34], [0.59, -1.76, -0.03], [-0.27, -0.22, -1.59]]}], "infrared_active_frequencies_cm-1": [29, 30, 31, 33, 40, 41, 44, 44, 45, 47, 49, 52, 54, 59, 60, 65, 66, 68, 77, 80, 83, 91, 92, 98, 103, 107, 114, 116, 121, 126, 128, 136, 138, 139, 146, 153, 154, 158, 161, 172, 174, 175, 175, 178, 180, 186, 194, 198, 203, 205, 209, 213, 213, 215, 219, 235, 243, 415, 418, 435, 442, 456, 458], "permittivity_that_each_adds": [0.07, 0.2, 0.0, 0.06, 0.06, 0.0, 0.2, 0.0, 0.02, 0.03, 0.0, 0.0, 0.03, 0.1, 0.11, 0.01, 0.01, 0.01, 0.0, 0.17, 0.0, 0.25, 0.31, 0.17, 0.01, 0.03, 0.01, 0.02, 0.02, 0.0, 0.01, 0.03, 0.02, 0.11, 0.02, 0.0, 0.2, 0.02, 0.03, 0.0, 0.2, 0.02, 0.1, 0.04, 0.0, 0.26, 0.01, 0.11, 0.04, 0.08, 0.11, 0.09, 0.03, 0.01, 0.01, 0.01, 0.0, 0.06, 0.06, 0.11, 0.0, 0.03, 0.04], "other_optical_frequencies_cm-1": [], "highest_polar_longitudinal_frequency_cm-1": 463}, "ground_state": {"method": "r²SCAN+rVV10", "program": "dft", "energy_above_hull_meV_per_atom": 0, "magnetic_order": "none"}, "notes_on_the_results": {"notes": ["The least direct gap is only 0.85 eV in r²SCAN+rVV10, whose gaps are usually too narrow, so the electronic permittivity and the figures that grow with it may be too large. In our tests r²SCAN's ε∞ was 7% above measurement in GaAs, but 29% in Cu₂O, whose band edge has d states.", "Of the 3.81 that the ions add to the mean permittivity, 0.31 comes from the vibration at 92 cm⁻¹ (kinetic energy 59% Se, 23% Ag and 11% In). The lowest vibration that adds 0.1 or more is at 30 cm⁻¹ (72% Ag and 24% Se), and adds 0.20. The polar vibrations' mean frequency, weighted by what each adds and taken over inverse squares, is 73 cm⁻¹. That leaves out those under 30 cm⁻¹, which together add only 0.07.", "The lowest optical vibration's kinetic energy is 69% Ag and 26% Se, and the highest one's 83% Si and 17% Se."]}, "run_times": {"this_property": ["r²SCAN+rVV10 finite-difference Γ-point phonons with their ground state (22 atoms, 48 k-points): 38 s on one H100 GPU.", "r²SCAN DFPT permittivity and Born charges with their ground state (22 atoms, 48 k-points, 216-point k-mesh for the density and further k-points of its own for the field's response): 16 s on one H100 GPU.", "Together these used 54 s of an H100."]}}